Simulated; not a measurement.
{"series": "CH2F2* → CHF2* + H*, on the clean faces of conductors", "what_changes": "the face", "about": "These values are gathered from the members' own records, and the series may have further members that aren't given here. A pair of members is compared in the methods that have both. The methods disagree on it if two put it in opposite orders, each by more than any stated margin, and it's otherwise too close to tell if one is within that margin. Signs are counted likewise. A percentage is null where the mean size is within the margin. Agreement between methods doesn't show that they're right.", "quantities": [{"quantity": "the reaction's energy, in eV", "methods_and_checks": ["Plane-wave PAW DFT. rev-vdW-DF2 made the structures and vibrations, from starts that learned potentials proposed, and r²SCAN+rVV10, optB88-vdW and RPBE are single points on those structures. optB88-vdW is close kin to rev-vdW-DF2, so their agreement shows little, and RPBE has no dispersion, so it binds large fragments too weakly. A star marks what is adsorbed. Each fragment is alone in its cell on a clean face, where a film that grows is crowded and rough. Energies are electronic, with no zero-point energy unless they say so. Against 9 binding energies of H, O and small molecules on Ru, Rh and Ir, derived from measurements, the mean absolute error was 0.33 eV (29% of the mean size) in rev-vdW-DF2, 0.49 (43%) in r²SCAN+rVV10, 0.33 (29%) in optB88-vdW and 0.29 (25%) in RPBE. In rev-vdW-DF2, all of them were too strong. RPBE's error is mostly that of NH₃ and two alkanes, which it binds too weakly or not at all. In rev-vdW-DF2, 7 differences between them of over 0.2 eV (0.61 on average) were 25% off, and 100% had the right sign. So rev-vdW-DF2 missed our pass mark (0.2 eV and 25%, with differences under 50% off and 85% right in sign). Trends between faces are barely tested. No measured case had a halogen, a precursor or a large ligand, or was on Mo or a compound."], "members": [{"member": "Ir(211)", "rev-vdW-DF2": -0.87, "r²SCAN+rVV10": -1.06, "optB88-vdW": -0.77, "RPBE": -0.65}, {"member": "Rh(100)", "rev-vdW-DF2": -0.31, "r²SCAN+rVV10": -0.48, "optB88-vdW": -0.25, "RPBE": 0.04}, {"member": "Rh(111)", "rev-vdW-DF2": -0.25, "r²SCAN+rVV10": -0.4, "optB88-vdW": -0.17, "RPBE": 0.07}], "agreement": {"margin": 0.05, "all methods but RPBE": {"on_each_member's_sign": {"agree": 3, "disagree": 0}, "on_each_pair's_order": {"agree": 3, "disagree": 0}}, "all methods": {"on_each_member's_sign": {"agree": 1, "disagree": 1, "too_close_to_tell": 1}, "on_each_pair's_order": {"agree": 2, "disagree": 0, "too_close_to_tell": 1}}, "r²SCAN+rVV10 against rev-vdW-DF2": {"on_each_member's_sign": {"agree": 3, "disagree": 0}, "on_each_pair's_order": {"agree": 3, "disagree": 0}, "mean_difference": -0.17, "mean_absolute_difference_as_percent_of_the_mean_size": 35.7, "mean_absolute_difference_in_changes_between_members_as_percent_of_their_mean_size": 6.5}, "optB88-vdW against rev-vdW-DF2": {"on_each_member's_sign": {"agree": 3, "disagree": 0}, "on_each_pair's_order": {"agree": 3, "disagree": 0}, "mean_difference": 0.08, "mean_absolute_difference_as_percent_of_the_mean_size": 16.8, "mean_absolute_difference_in_changes_between_members_as_percent_of_their_mean_size": 6.5}, "RPBE against rev-vdW-DF2": {"on_each_member's_sign": {"agree": 1, "disagree": 1, "too_close_to_tell": 1}, "on_each_pair's_order": {"agree": 2, "disagree": 0, "too_close_to_tell": 1}, "mean_difference": 0.297, "mean_absolute_difference_as_percent_of_the_mean_size": 62.2, "mean_absolute_difference_in_changes_between_members_as_percent_of_their_mean_size": 21.0}}}, {"quantity": "the barrier, as the rise from the reactants to the highest of them, the top and the products, in eV", "methods_and_checks": ["Plane-wave PAW DFT. rev-vdW-DF2 made the structures and vibrations, from starts that learned potentials proposed, and r²SCAN+rVV10, optB88-vdW and RPBE are single points on those structures. optB88-vdW is close kin to rev-vdW-DF2, so their agreement shows little, and RPBE has no dispersion, so it binds large fragments too weakly. A star marks what is adsorbed. Each fragment is alone in its cell on a clean face, where a film that grows is crowded and rough. Energies are electronic, with no zero-point energy unless they say so. Against 15 barriers of small molecules on Ru, Rh, Ir and NiAl, derived from measurements (three are those of functionals that match molecular beams, one of them RPBE), the mean absolute error was 0.41 eV (46% of the mean size) in rev-vdW-DF2, 0.50 (55%) in r²SCAN+rVV10, 0.35 (39%) in optB88-vdW and 0.16 (18%) in RPBE. On average rev-vdW-DF2 put the 7 from the gas 0.56 eV (77%) too low, the 5 splittings on the surface 0.29 eV (31%) too low and the 3 recombinations 0.28 eV (22%) too high. In rev-vdW-DF2, 29 differences between them of over 0.2 eV (0.87 on average) were 58% off, and 86% had the right sign. So rev-vdW-DF2 missed our pass mark (0.2 eV and 25%, with differences under 50% off and 85% right in sign). RPBE met it. Trends between faces are barely tested. No measured case had a halogen, a precursor or a large ligand, or was on Mo or a silicide."], "members": [{"member": "Ir(211)", "rev-vdW-DF2": 0.35, "r²SCAN+rVV10": 0.27, "optB88-vdW": 0.46, "RPBE": 0.46}, {"member": "Rh(100)", "rev-vdW-DF2": 0.53, "r²SCAN+rVV10": 0.47, "optB88-vdW": 0.62, "RPBE": 0.77}, {"member": "Rh(111)", "rev-vdW-DF2": 0.67, "r²SCAN+rVV10": 0.61, "optB88-vdW": 0.77, "RPBE": 0.91}], "agreement": {"margin": 0.05, "all methods but RPBE": {"on_each_member's_sign": {"agree": 3, "disagree": 0}, "on_each_pair's_order": {"agree": 3, "disagree": 0}}, "all methods": {"on_each_member's_sign": {"agree": 3, "disagree": 0}, "on_each_pair's_order": {"agree": 3, "disagree": 0}}, "r²SCAN+rVV10 against rev-vdW-DF2": {"on_each_member's_sign": {"agree": 3, "disagree": 0}, "on_each_pair's_order": {"agree": 3, "disagree": 0}, "mean_difference": -0.0667, "mean_absolute_difference_as_percent_of_the_mean_size": 12.9, "mean_absolute_difference_in_changes_between_members_as_percent_of_their_mean_size": 6.2}, "optB88-vdW against rev-vdW-DF2": {"on_each_member's_sign": {"agree": 3, "disagree": 0}, "on_each_pair's_order": {"agree": 3, "disagree": 0}, "mean_difference": 0.1, "mean_absolute_difference_as_percent_of_the_mean_size": 19.4, "mean_absolute_difference_in_changes_between_members_as_percent_of_their_mean_size": 6.3}, "RPBE against rev-vdW-DF2": {"on_each_member's_sign": {"agree": 3, "disagree": 0}, "on_each_pair's_order": {"agree": 3, "disagree": 0}, "mean_difference": 0.197, "mean_absolute_difference_as_percent_of_the_mean_size": 38.1, "mean_absolute_difference_in_changes_between_members_as_percent_of_their_mean_size": 40.6}}}]}